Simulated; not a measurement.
{"formula": "TiVN2", "space_group": "P4/mmm", "property": "surface energy and work function", "of": {"face": "(0 0 1)", "terminations": ["VN, with TiN at 2.10 Å beneath it as cut", "TiN, with VN at 2.10 Å beneath it as cut"]}, "method": {"name": "r²SCAN on a slab", "program": "dft", "known_error": "In our r²SCAN tests on four faces of Fe and Ni, work functions were 0.25 to 1.0 eV too low, and Fe's mean surface energy matched measurement; other magnets' are untested."}, "notes": ["The slab was started in the crystal's magnetic order, and no other was tried at the face.", "The surface stress is rough: in our test on one face of a metal, it went from 0.8 to 1.9 N/m with the mesh and the thickness.", "The moments are sizes, for each element's outermost atoms, however deep those lie. Each is within a sphere whose radius is about 0.4 of its atom's shortest bond, so a change in that bond at the face changes the value by that alone.", "The cut breaks 45.2 Ti–V (2.97 Å), 11.3 Ti–N (2.10 Å) and 11.3 V–N (2.10 Å) bonds per nm², for the two new faces together.", "The slab's two sides differ, so its energy and stress are their means, and any pair of numbers is in the order of the terminations.", "The slab is bare and stoichiometric. A learned potential (PET-OMat) chose its cut and starting positions, from which r²SCAN relaxed it, with its middle held. A reconstruction may have been missed, and no other thickness was tried.", "The remaining notes are on the crystal's structure and ground state.", "r²SCAN can give a metal moments that are too large, or that the real one lacks, and can choose the wrong order."], "caution": "The crystal's structure or ground state is in some doubt; see the notes after the results.", "structure": {"cell": {"a": 2.975, "c": 4.195}, "sites": [["Ti", "1a", 0, 0, 0], ["V", "1d", 0.5, 0.5, 0.5], ["N", "1b", 0, 0, 0.5], ["N", "1c", 0.5, 0.5, 0]], "relaxed_in": "r²SCAN", "starting_structure": "an ordered model of a disordered alloy, made by putting other elements into a structure from the Materials Project or the Crystallography Open Database and relaxing it with the learned potential PET-OMat", "slab": {"atoms": 24, "thickness_A": 12.6, "surface_cell": {"a": 2.98, "b": 5.93, "gamma": 90.0}}}, "values": {"mean_surface_energy_J_per_m2": 1.48, "work_function_eV": [3.15, 2.75], "mean_tensile_surface_stress_averaged_over_directions_N_per_m": 4.4, "outer_atoms_move_out_from_slab_middle_A": [{"V": -0.09, "N": 0.03}, {"N": 0.05, "Ti": -0.13}], "moment_within_spheres_of_topmost_atoms_μB": [{"V": 1.29}, {"V": 1.49}], "their_moment_within_spheres_in_the_crystal_μB": [{"V": 1.44}, {"V": 1.44}]}, "ground_state": {"method": "r²SCAN", "program": "dft", "energy_above_hull_meV_per_atom": 25, "magnetic_order": "antiferromagnetic"}, "notes_on_the_results": {"notes": ["The remaining notes are on the crystal's structure and ground state.", "In its magnetic order, a distortion strains the crystal by up to 0.3%, which is averaged out in the structure that is given."]}, "run_times": {"this_property": ["The learned potential PET-OMat, first guess at the structure, which DFT may not use (8 atoms): 9 s on 4 vCPUs (AMD EPYC).", "The learned potential PET-OMat, screening and relaxations of candidate slabs, 3 runs (at most 96 atoms): from 24 s (1 face) to 90 s (12 faces) on 16 vCPUs, summing to 2.4 min.", "r²SCAN relaxation in a fixed cell, 4 runs (spin-polarised, cell with vacuum): from 28 s (24 atoms, 91 k-points, 5 steps) to 1.8 min (32 atoms, 64 k-points, 6 steps) on 16 vCPUs (AMD EPYC), summing to 3.9 min.", "r²SCAN single point, 7 runs (spin-polarised): from 14 s (8 atoms, 2,662 k-points) to 74 s (32 atoms, 121 k-points, cell with vacuum) on 16 vCPUs (AMD EPYC), summing to 5.1 min.", "Together these used 3.0 vCPU-hours.", "These runs were for 4 cuts of its faces together."]}}